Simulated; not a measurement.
{"formula": "AgAlO2", "space_group": "R-3m", "property": "surface energy and band edges", "of": {"face": "(0 1 -1 5)", "termination": "half a plane of Ag, with O at 0.88 Å beneath it as cut"}, "method": {"name": "r²SCAN on a slab, with HSE06 for the band edges that are marked so", "program": "dft", "known_error": "In our tests on ten faces, ionisation energies were on average 0.4 eV off in HSE06 and 0.8 in r²SCAN, and up to 1.1 and 1.7 too low (MgO), and seven faces' affinities 0.3 and 0.4 eV off on average, and up to 0.9 and 1.2; the surface energy is untested."}, "notes": ["The band edges are the crystal's own, and leave out the face's states in the gap.", "The cut leaves half of one plane on each side, and a face that ends in a whole plane can have very different values.", "The cut breaks 14.1 Ag–Ag (2.88 Å), 9.4 Al–O (1.92 Å) and 4.7 Ag–O (2.11 Å) bonds per nm², for the two new faces together.", "The Ag–Ag pairs were taken for bonds by their distances alone. Here those atoms are at most weakly bonded to each other, so those pairs are better read as contacts.", "The slab is bare and stoichiometric. A learned potential (PET-OMat) chose its cut and starting positions, from which r²SCAN relaxed it, with its middle held. A reconstruction may have been missed.", "The remaining notes are on the crystal's structure and ground state.", "r²SCAN puts Cu's and Ag's filled d levels too high, so such a compound's gap is typically 0.8 to 1.5 eV too narrow, and can close."], "structure": {"cell": {"a": 2.88, "c": 18.39}, "sites": [["Ag", "3a", 0, 0, 0], ["Al", "3b", 0, 0, 0.5], ["O", "6c", 0, 0, 0.1148]], "relaxed_in": "r²SCAN", "starting_structure": "a calculated one from the Materials Cloud three-dimensional crystals database, as copied in the data set Massive Atomic Diversity", "slab": {"atoms": 80, "thickness_A": 20.6, "surface_cell": {"a": 5.76, "b": 7.55, "gamma": 79.0}}}, "values": {"surface_energy_J_per_m2": 1.36, "ionisation_energy_eV": 4.68, "electron_affinity_eV": 2.82, "ionisation_energy_hse06_eV": 5.16, "electron_affinity_hse06_eV": 2.36, "gap_at_face_eV": 1.42, "empty_surface_states_below_conduction_bottom_eV": 0.44, "tensile_surface_stress_averaged_over_directions_N_per_m": 1.2, "outer_atoms_move_out_from_slab_middle_A": {"Ag": -0.15}}, "ground_state": {"method": "r²SCAN", "program": "dft", "energy_above_hull_meV_per_atom": 0, "magnetic_order": "none"}, "run_times": {"this_property": ["The learned potential PET-OMat, first guess at the structure, which DFT may not use (4 atoms): 9 s on 4 vCPUs (AMD EPYC).", "The learned potential PET-OMat, screening and relaxations of candidate slabs, 3 runs (at most 128 atoms): from 27 s (1 face) to 1.9 min (12 faces) on 16 vCPUs (AMD EPYC), summing to 3.4 min.", "r²SCAN relaxation in a fixed cell, 6 runs (cell with vacuum): from 23 s (24 atoms, 18 k-points, 3 steps) to 2.4 min (80 atoms, 9 k-points, 3 steps) on 16 vCPUs, summing to 7.6 min.", "r²SCAN single point, 9 runs: from 2 s (4 atoms, 252 k-points) to 41 s (4 atoms, 4,864 k-points) on 4 vCPUs, summing to 2.8 min.", "r²SCAN single point, 7 runs (cell with vacuum): from 22 s (56 atoms, 6 k-points) to 4.6 min (40 atoms, 152 k-points) on 16 vCPUs, summing to 9.1 min.", "r²SCAN single point with band energies, 3 runs (cell with vacuum): from 44 s (36 atoms, 28 k-points, bands at 34 k-points) to 3.5 min (80 atoms, 12 k-points, bands at 29 k-points) on 16 vCPUs, summing to 5.3 min.", "r²SCAN single point with band energies, 2 runs (4 atoms, bands at 1 k-point): 1 s (196 k-points) and 3 s (256 k-points) on 4 vCPUs.", "HSE06 single point with band energies (4 atoms, 256 k-points, bands at 2 k-points): 12 s on 16 vCPUs (AMD EPYC).", "HSE06 single point, 3 runs (cell with vacuum): from 73 s (24 atoms, 10 k-points) to 16 min (56 atoms, 6 k-points) on 16 vCPUs, summing to 20 min.", "Together these used 12 vCPU-hours.", "These runs were for 4 cuts of its faces together."]}}